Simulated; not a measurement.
{"material": "amorphous Ga₀.₉Ti₀.₁O₁.₅₅ on InAlAs₂", "family": "amorphous insulators on silicon, germanium and other cubic channels", "design": {"channel": "InAlAs2", "host": "Ga", "guest": "Ti", "share": 0.1, "nitrogen": 0}, "what": "one periodic stack of amorphous Ga₀.₉Ti₀.₁O₁.₅₅ and InAlAs₂(001), with two interfaces", "formula": "Al24Ga58In24Ti6As40O111", "method": "A stack is periodic, with two abrupt interfaces on InAlAs₂(001), and has no native oxide, interlayer, hydrogen or fixed charge. Both of the channel's faces end in Al and In. The insulator has just enough extra anions to take the electrons of the faces' cut bonds. The channel is an unstrained, ordered cell of eight atoms, and not a random alloy. The insulator was melted and quenched between the faces by the learned potential PET-MAD, with every mass set to 25 u, under restraints that keep the channel whole, its back bonds free of anions, the anions apart and the film unpolarised. Then r²SCAN relaxed it for up to about eight steps at one k-point, with the channel's inner planes held, and lined up the two sides by the potentials at their atoms. The insulator's edges are medians over 6 cells of the glass alone, which PET-MAD quenched and r²SCAN relaxed. They are from PBE0 with 1/ε∞ of exact exchange, in one snapshot of PET-MAD's zero-point and 300 K vibrations. The channel's edges are HSE06's at r²SCAN's lattice, with the valence edge raised as spin–orbit coupling raises r²SCAN's. The code is our DFT code, but for the channel's lattice and spin–orbit shift and the glass's ε∞, which are VASP's.", "check_against_measurements": {"summary": "This method failed its check, against internal photoemission from one group on 12 channels and photoemission from seven groups on silicon. Between channels, a change in the insulator's conduction edge over the channel's valence edge was 0.68 eV off (root mean square), where 0.5 was allowed and predicting no change gives 0.70. A change of insulator was 0.69 eV off for electrons, against 0.64, and 0.87 for holes, against 0.92. Without silica, both were about twice as far off as predicting no change. Against internal photoemission, the conduction edges of insulators other than silica lay 0.5 eV too low on silicon, on average, and 0.5 eV too high on germanium. Barriers for holes were 0.7 eV too high on average, and Al₂O₃'s and HfO₂'s on silicon 0.9 to 2.3 eV too high. Nine of the alloy channels weren't compared, SiGe among them. The channel's gap, which the barrier for electrons subtracts, is unchecked, as are the density, the permittivity and the bonds.", "properties": {}}, "caveats": ["The potential feels no long-range field, and it sets where the ions near the interface end up, and so the interface's dipole. Melting eight pairs again in r²SCAN moved their mean barriers by up to 0.7 eV, and the standard errors leave that out.", "A stack has a gap if r²SCAN gives it over 0.3 eV at its one k-point. The others are averaged in, and the mean is unsound if they are the majority.", "By our own rule, a cell is partly crystallised if its cations' strongest Bragg peak is over half a perfect crystal's. Glassy ones have 0.15 to 0.4 of it, and some lie between.", "The hybrid's gaps of these glasses can miss those of real films by about 2 eV either way. Silica's is 9.9 eV against a measured 8.9 (Afanas'ev and Stesmans, 2000)."], "this_stack": {"electron_barrier_ev": -0.162, "hole_barrier_ev": 3.639, "r2scan_gap_at_one_k_point_ev": 1.049}, "mean_of_all_stacks": {"electron_barrier_ev": 0.119, "hole_barrier_ev": 3.359, "percent_with_a_gap": 100.0}, "partly_crystallised": false, "strongest_bragg_peak_of_the_cations": 0.233, "mean_atom_of_the_channel_faces": {"bonds_to_insulator_anions": 2.062, "bonds_to_insulator_cations": 0.375, "bonds_along_the_face": 0.0, "share_with_under_four_bonds": 0.0}, "largest_force_left_ev_angstrom": 0.069, "quench_ps": 14.1, "structure_from_learned_potential": {"lattice_angstrom": [[11.771, 0.0, 0.0], [0.0, 11.771, 0.0], [0.0, 0.0, 33.252]], "sites_fractional": [["Al", 0.9945, 0.9808, 0.4397], ["In", 0.3052, 0.2802, 0.4517], ["Al", 0.9946, 0.4846, 0.4441], ["In", 0.2101, 0.7226, 0.4357], ["Al", 0.5125, 0.0005, 0.4459], ["In", 0.7623, 0.2863, 0.4344], ["Al", 0.508, 0.5115, 0.4427], ["In", 0.7739, 0.7637, 0.4346], ["As", 0.1245, 0.3618, 0.4036], ["As", 0.3925, 0.1261, 0.4013], ["As", 0.1087, 0.8709, 0.3919], ["As", 0.3821, 0.6261, 0.3993], ["As", 0.6071, 0.3839, 0.3931], ["As", 0.8845, 0.1257, 0.3996], ["As", 0.6094, 0.868, 0.3984], ["As", 0.8926, 0.616, 0.3958], ["Al", 0.005, 0.2481, 0.3561], ["In", 0.2543, 0.005, 0.3553], ["Al", 0.9961, 0.7445, 0.351], ["In", 0.2451, 0.4931, 0.3558], ["Al", 0.4987, 0.2474, 0.3534], ["In", 0.747, 0.0013, 0.3554], ["Al", 0.4966, 0.7472, 0.3538], ["In", 0.7507, 0.5019, 0.3519], ["As", 0.1142, 0.125, 0.3097], ["As", 0.3858, 0.375, 0.3097], ["As", 0.1142, 0.625, 0.3097], ["As", 0.3858, 0.875, 0.3097], ["As", 0.6142, 0.125, 0.3097], ["As", 0.8858, 0.375, 0.3097], ["As", 0.6142, 0.625, 0.3097], ["As", 0.8858, 0.875, 0.3097], ["Al", 0.0, 0.0, 0.2655], ["In", 0.25, 0.25, 0.2655], ["Al", 0.0, 0.5, 0.2655], ["In", 0.25, 0.75, 0.2655], ["Al", 0.5, 0.0, 0.2655], ["In", 0.75, 0.25, 0.2655], ["Al", 0.5, 0.5, 0.2655], ["In", 0.75, 0.75, 0.2655], ["As", 0.1142, 0.375, 0.2212], ["As", 0.3858, 0.125, 0.2212], ["As", 0.1142, 0.875, 0.2212], ["As", 0.3858, 0.625, 0.2212], ["As", 0.6142, 0.375, 0.2212], ["As", 0.8858, 0.125, 0.2212], ["As", 0.6142, 0.875, 0.2212], ["As", 0.8858, 0.625, 0.2212], ["Al", 0.0, 0.25, 0.177], ["In", 0.25, 0.0, 0.177], ["Al", 0.0, 0.75, 0.177], ["In", 0.25, 0.5, 0.177], ["Al", 0.5, 0.25, 0.177], ["In", 0.75, 0.0, 0.177], ["Al", 0.5, 0.75, 0.177], ["In", 0.75, 0.5, 0.177], ["As", 0.1142, 0.125, 0.1327], ["As", 0.3858, 0.375, 0.1327], ["As", 0.1142, 0.625, 0.1327], ["As", 0.3858, 0.875, 0.1327], ["As", 0.6142, 0.125, 0.1327], ["As", 0.8858, 0.375, 0.1327], ["As", 0.6142, 0.625, 0.1327], ["As", 0.8858, 0.875, 0.1327], ["Al", 0.0035, 0.994, 0.0858], ["In", 0.2546, 0.2424, 0.0879], ["Al", 0.0043, 0.4988, 0.0881], ["In", 0.2511, 0.75, 0.0846], ["Al", 0.5043, 0.9943, 0.0879], ["In", 0.7602, 0.2396, 0.0874], ["Al", 0.5031, 0.4992, 0.0888], ["In", 0.7582, 0.7447, 0.0855], ["As", 0.1081, 0.3638, 0.0465], ["As", 0.3897, 0.1137, 0.0441], ["As", 0.121, 0.8774, 0.0379], ["As", 0.3925, 0.6204, 0.0414], ["As", 0.6265, 0.3755, 0.0474], ["As", 0.879, 0.1037, 0.0401], ["As", 0.6171, 0.8705, 0.0432], ["As", 0.9087, 0.6271, 0.0397], ["Al", 0.0107, 0.2147, 0.9992], ["In", 0.2353, 0.0277, 0.9924], ["Al", 0.0013, 0.7697, 0.9874], ["In", 0.2753, 0.4587, 0.0079], ["Al", 0.5088, 0.25, 0.0059], ["In", 0.7666, 0.9538, 0.9909], ["Al", 0.5265, 0.7328, 0.9965], ["In", 0.7534, 0.5096, 0.004], ["Ga", 0.9309, 0.2477, 0.6826], ["O", 0.1827, 0.0046, 0.6213], ["O", 0.6962, 0.4366, 0.7072], ["Ga", 0.2161, 0.7705, 0.7192], ["O", 0.6588, 0.657, 0.7336], ["O", 0.6122, 0.5126, 0.8489], ["O", 0.5382, 0.316, 0.6502], ["O", 0.0054, 0.6973, 0.5346], ["O", 0.2759, 0.3254, 0.8173], ["O", 0.4691, 0.788, 0.9542], ["O", 0.9821, 0.3588, 0.5393], ["O", 0.0525, 0.1273, 0.5532], ["Ga", 0.6619, 0.7663, 0.6939], ["O", 0.6114, 0.66, 0.5585], ["O", 0.371, 0.5246, 0.835], ["O", 0.5733, 0.7132, 0.6502], ["O", 0.9166, 0.5106, 0.6089], ["O", 0.3593, 0.1458, 0.937], ["Ga", 0.3447, 0.2976, 0.9404], ["O", 0.172, 0.2863, 0.5985], ["Ga", 0.1658, 0.3252, 0.6574], ["Ga", 0.3697, 0.8168, 0.5179], ["O", 0.1508, 0.8439, 0.7641], ["O", 0.8338, 0.0653, 0.5986], ["O", 0.1881, 0.048, 0.7053], ["O", 0.6911, 0.7907, 0.8012], ["Ga", 0.9898, 0.235, 0.8582], ["O", 0.0684, 0.2178, 0.8084], ["O", 0.0373, 0.454, 0.7837], ["Ga", 0.7891, 0.6927, 0.7688], ["Ga", 0.0408, 0.3022, 0.7633], ["Ga", 0.4219, 0.7249, 0.6349], ["O", 0.4297, 0.2028, 0.4998], ["O", 0.1311, 0.1577, 0.9792], ["Ga", 0.5238, 0.478, 0.6385], ["Ga", 0.5817, 0.5211, 0.7263], ["O", 0.1639, 0.6242, 0.7217], ["O", 0.7814, 0.7209, 0.4952], ["Ga", 0.0749, 0.3611, 0.9384], ["Ga", 0.9073, 0.9348, 0.7613], ["O", 0.1878, 0.2779, 0.5032], ["Ga", 0.6409, 0.6041, 0.9307], ["Ga", 0.7436, 0.1817, 0.6138], ["O", 0.2218, 0.3957, 0.9498], ["Ga", 0.2719, 0.1936, 0.7221], ["Ga", 0.457, 0.9366, 0.6978], ["Ga", 0.7722, 0.1846, 0.765], ["O", 0.294, 0.4823, 0.751], ["O", 0.1966, 0.4793, 0.6594], ["O", 0.1092, 0.3079, 0.8847], ["O", 0.9458, 0.6799, 0.7888], ["O", 0.8891, 0.847, 0.9721], ["O", 0.6289, 0.1752, 0.8838], ["Ti", 0.127, 0.3637, 0.5471], ["Ga", 0.6457, 0.9294, 0.7729], ["O", 0.2757, 0.1058, 0.7721], ["O", 0.7642, 0.2999, 0.5784], ["Ga", 0.0581, 0.7834, 0.8114], ["O", 0.9703, 0.9553, 0.7102], ["O", 0.4475, 0.0942, 0.6984], ["Ga", 0.6822, 0.6934, 0.6084], ["O", 0.7232, 0.2804, 0.8072], ["O", 0.7771, 0.0262, 0.7683], ["O", 0.2981, 0.2433, 0.6684], ["O", 0.4204, 0.9469, 0.4843], ["O", 0.3096, 0.6912, 0.6734], ["O", 0.9602, 0.6492, 0.6816], ["O", 0.0871, 0.6376, 0.6138], ["O", 0.6684, 0.8889, 0.597], ["O", 0.7782, 0.5395, 0.7934], ["O", 0.9245, 0.5632, 0.8668], ["Ga", 0.2966, 0.5397, 0.6967], ["Ga", 0.2741, 0.6428, 0.8508], ["O", 0.8291, 0.1665, 0.5137], ["O", 0.8828, 0.1281, 0.8513], ["O", 0.3409, 0.875, 0.7277], ["Ga", 0.3114, 0.0431, 0.8997], ["O", 0.5961, 0.8898, 0.7188], ["O", 0.2941, 0.7865, 0.6023], ["O", 0.4189, 0.9207, 0.5602], ["O", 0.635, 0.0685, 0.4609], ["O", 0.4018, 0.0944, 0.6064], ["O", 0.3795, 0.3581, 0.8899], ["O", 0.1263, 0.8274, 0.6765], ["Ga", 0.44, 0.1857, 0.6495], ["O", 0.0939, 0.5893, 0.4631], ["Ga", 0.9287, 0.5408, 0.8131], ["O", 0.7862, 0.247, 0.6619], ["Ga", 0.4438, 0.8183, 0.9028], ["O", 0.9765, 0.9139, 0.8075], ["O", 0.8328, 0.8088, 0.7339], ["Ga", 0.8314, 0.3425, 0.5201], ["Ga", 0.6953, 0.6036, 0.5154], ["O", 0.0219, 0.1421, 0.6577], ["O", 0.5034, 0.4273, 0.552], ["O", 0.6771, 0.9905, 0.9389], ["O", 0.5788, 0.0761, 0.5466], ["O", 0.4555, 0.9755, 0.8972], ["O", 0.4064, 0.2666, 0.7484], ["Ga", 0.472, 0.4843, 0.8762], ["Ga", 0.1463, 0.1242, 0.5078], ["O", 0.5092, 0.7492, 0.8573], ["O", 0.6426, 0.6459, 0.984], ["O", 0.9112, 0.8746, 0.4619], ["Ti", 0.9239, 0.7965, 0.6825], ["Ga", 0.7782, 0.4494, 0.5938], ["O", 0.4967, 0.5605, 0.921], ["O", 0.5377, 0.4482, 0.7743], ["Ti", 0.5717, 0.0858, 0.9244], ["Ga", 0.3859, 0.3952, 0.7828], ["Ga", 0.1601, 0.5506, 0.7697], ["Ga", 0.2382, 0.3973, 0.8668], ["Ga", 0.1766, 0.1309, 0.5897], ["Ga", 0.9535, 0.6453, 0.584], ["O", 0.9522, 0.2935, 0.9603], ["O", 0.4489, 0.8983, 0.6429], ["O", 0.4602, 0.5155, 0.6898], ["Ga", 0.1654, 0.819, 0.9108], ["O", 0.6122, 0.1058, 0.6293], ["Ga", 0.5078, 0.1469, 0.7494], ["Ga", 0.9073, 0.0788, 0.5502], ["Ti", 0.0723, 0.0011, 0.6706], ["O", 0.179, 0.6625, 0.8071], ["O", 0.9992, 0.501, 0.9339], ["O", 0.4252, 0.4087, 0.4671], ["O", 0.9049, 0.2443, 0.7392], ["O", 0.5332, 0.0303, 0.783], ["Ga", 0.1417, 0.638, 0.5147], ["O", 0.1453, 0.2883, 0.7234], ["O", 0.6699, 0.5253, 0.6226], ["Ga", 0.6685, 0.4294, 0.8055], ["Ga", 0.325, 0.946, 0.6075], ["O", 0.6658, 0.2957, 0.4952], ["Ga", 0.4721, 0.5785, 0.5549], ["O", 0.7783, 0.782, 0.6583], ["O", 0.6151, 0.5667, 0.4708], ["O", 0.0109, 0.3717, 0.6647], ["O", 0.2284, 0.0725, 0.8563], ["O", 0.7089, 0.6947, 0.8913], ["O", 0.4106, 0.3482, 0.9869], ["Ga", 0.2303, 0.9705, 0.753], ["Ga", 0.8669, 0.4589, 0.9068], ["O", 0.2994, 0.764, 0.885], ["Ga", 0.2214, 0.1754, 0.818], ["O", 0.8241, 0.7317, 0.5848], ["Ti", 0.5593, 0.9944, 0.5963], ["Ti", 0.6381, 0.6876, 0.8457], ["O", 0.9582, 0.8872, 0.6357], ["O", 0.7469, 0.4873, 0.9393], ["Ga", 0.7591, 0.2145, 0.861], ["Ga", 0.4161, 0.0656, 0.5279], ["O", 0.2198, 0.7708, 0.4977], ["Ga", 0.0495, 0.6178, 0.8994], ["O", 0.0744, 0.7594, 0.8694], ["O", 0.7826, 0.4898, 0.5384], ["O", 0.0877, 0.7201, 0.946], ["O", 0.1804, 0.5403, 0.8786], ["Ga", 0.6586, 0.3016, 0.6885], ["Ga", 0.673, 0.1366, 0.5069], ["Ga", 0.0275, 0.529, 0.654], ["O", 0.1752, 0.5071, 0.5413], ["O", 0.0946, 0.0535, 0.4658], ["O", 0.8618, 0.3395, 0.8715], ["O", 0.8827, 0.3968, 0.4653], ["O", 0.8927, 0.9223, 0.5472], ["Ga", 0.9034, 0.8041, 0.5127], ["O", 0.2603, 0.077, 0.5427], ["O", 0.5758, 0.1796, 0.9677], ["Ga", 0.1831, 0.7365, 0.6363], ["O", 0.4292, 0.5782, 0.6093], ["Ga", 0.5103, 0.3376, 0.5088], ["Ga", 0.8323, 0.8955, 0.6013], ["O", 0.4051, 0.6686, 0.5183], ["O", 0.6479, 0.1995, 0.7304], ["O", 0.2246, 0.9463, 0.9329]]}, "structure_after_r2scan": {"lattice_angstrom": [[11.771, 0.0, 0.0], [0.0, 11.771, 0.0], [0.0, 0.0, 33.252]], "sites_fractional": [["Al", 0.9904, 0.9866, 0.4402], ["In", 0.2988, 0.29, 0.4525], ["Al", 0.9905, 0.4906, 0.4451], ["In", 0.2067, 0.726, 0.4368], ["Al", 0.5111, 0.0051, 0.4466], ["In", 0.7621, 0.2889, 0.4353], ["Al", 0.5063, 0.518, 0.4434], ["In", 0.7683, 0.7669, 0.436], ["As", 0.1213, 0.3663, 0.4045], ["As", 0.3891, 0.1317, 0.4031], ["As", 0.1081, 0.8762, 0.3933], ["As", 0.3795, 0.632, 0.4003], ["As", 0.6062, 0.3872, 0.3948], ["As", 0.8823, 0.1299, 0.3998], ["As", 0.6065, 0.8714, 0.3994], ["As", 0.8893, 0.6214, 0.3972], ["Al", 0.0049, 0.2499, 0.3556], ["In", 0.2561, 0.007, 0.3554], ["Al", 0.9976, 0.7468, 0.3517], ["In", 0.2458, 0.4952, 0.3558], ["Al", 0.4991, 0.2484, 0.3541], ["In", 0.7469, 0.0014, 0.3553], ["Al", 0.4965, 0.7486, 0.3536], ["In", 0.7513, 0.503, 0.3523], ["As", 0.1142, 0.125, 0.3097], ["As", 0.3858, 0.375, 0.3097], ["As", 0.1142, 0.625, 0.3097], ["As", 0.3858, 0.875, 0.3097], ["As", 0.6142, 0.125, 0.3097], ["As", 0.8858, 0.375, 0.3097], ["As", 0.6142, 0.625, 0.3097], ["As", 0.8858, 0.875, 0.3097], ["Al", 0.0, 0.0, 0.2655], ["In", 0.25, 0.25, 0.2655], ["Al", 0.0, 0.5, 0.2655], ["In", 0.25, 0.75, 0.2655], ["Al", 0.5, 0.0, 0.2655], ["In", 0.75, 0.25, 0.2655], ["Al", 0.5, 0.5, 0.2655], ["In", 0.75, 0.75, 0.2655], ["As", 0.1142, 0.375, 0.2212], ["As", 0.3858, 0.125, 0.2212], ["As", 0.1142, 0.875, 0.2212], ["As", 0.3858, 0.625, 0.2212], ["As", 0.6142, 0.375, 0.2212], ["As", 0.8858, 0.125, 0.2212], ["As", 0.6142, 0.875, 0.2212], ["As", 0.8858, 0.625, 0.2212], ["Al", 0.0, 0.25, 0.177], ["In", 0.25, 0.0, 0.177], ["Al", 0.0, 0.75, 0.177], ["In", 0.25, 0.5, 0.177], ["Al", 0.5, 0.25, 0.177], ["In", 0.75, 0.0, 0.177], ["Al", 0.5, 0.75, 0.177], ["In", 0.75, 0.5, 0.177], ["As", 0.1142, 0.125, 0.1327], ["As", 0.3858, 0.375, 0.1327], ["As", 0.1142, 0.625, 0.1327], ["As", 0.3858, 0.875, 0.1327], ["As", 0.6142, 0.125, 0.1327], ["As", 0.8858, 0.375, 0.1327], ["As", 0.6142, 0.625, 0.1327], ["As", 0.8858, 0.875, 0.1327], ["Al", 0.9987, 0.9972, 0.0863], ["In", 0.2523, 0.2448, 0.0889], ["Al", 0.0007, 0.5016, 0.0885], ["In", 0.2489, 0.7513, 0.0868], ["Al", 0.5015, 0.998, 0.0886], ["In", 0.7579, 0.2422, 0.0878], ["Al", 0.5007, 0.5018, 0.0893], ["In", 0.7544, 0.749, 0.0859], ["As", 0.1059, 0.3671, 0.0479], ["As", 0.3855, 0.1165, 0.0446], ["As", 0.1139, 0.8738, 0.0405], ["As", 0.3893, 0.6269, 0.0432], ["As", 0.6232, 0.3785, 0.0482], ["As", 0.8758, 0.1083, 0.0403], ["As", 0.615, 0.8781, 0.0441], ["As", 0.9037, 0.631, 0.0402], ["Al", 0.0117, 0.2208, 0.0016], ["In", 0.2258, 0.0247, 0.998], ["Al", 0.9898, 0.7761, 0.9897], ["In", 0.2701, 0.4678, 0.0105], ["Al", 0.5006, 0.2572, 0.0077], ["In", 0.757, 0.9666, 0.9908], ["Al", 0.5177, 0.7439, 0.9994], ["In", 0.7435, 0.5184, 0.0056], ["Ga", 0.9151, 0.2641, 0.6854], ["O", 0.1665, 0.0168, 0.6221], ["O", 0.6799, 0.4505, 0.7104], ["Ga", 0.2033, 0.7886, 0.7213], ["O", 0.6368, 0.6713, 0.7368], ["O", 0.5989, 0.5296, 0.8513], ["O", 0.5205, 0.331, 0.6535], ["O", 0.996, 0.7108, 0.5357], ["O", 0.2579, 0.3432, 0.821], ["O", 0.4576, 0.8042, 0.9581], ["O", 0.9689, 0.3712, 0.5435], ["O", 0.052, 0.1461, 0.5573], ["Ga", 0.641, 0.7777, 0.6962], ["O", 0.6049, 0.6698, 0.5629], ["O", 0.3588, 0.5456, 0.8357], ["O", 0.5541, 0.7302, 0.6512], ["O", 0.8984, 0.5292, 0.6122], ["O", 0.3674, 0.1647, 0.9346], ["Ga", 0.3378, 0.3127, 0.9417], ["O", 0.1655, 0.3032, 0.6004], ["Ga", 0.1522, 0.3446, 0.6564], ["Ga", 0.3613, 0.8283, 0.5188], ["O", 0.143, 0.8601, 0.7675], ["O", 0.8229, 0.0799, 0.5999], ["O", 0.172, 0.0672, 0.7073], ["O", 0.6741, 0.809, 0.8032], ["Ga", 0.9742, 0.2504, 0.8627], ["O", 0.0495, 0.2352, 0.8126], ["O", 0.0189, 0.4728, 0.7858], ["Ga", 0.7697, 0.71, 0.7708], ["Ga", 0.02, 0.3195, 0.7677], ["Ga", 0.4055, 0.7305, 0.635], ["O", 0.4228, 0.2153, 0.5016], ["O", 0.1323, 0.1606, 0.983], ["Ga", 0.5103, 0.4905, 0.6414], ["Ga", 0.5642, 0.5334, 0.7294], ["O", 0.1528, 0.6426, 0.7246], ["O", 0.7708, 0.7372, 0.4983], ["Ga", 0.0632, 0.3794, 0.9419], ["Ga", 0.8901, 0.9508, 0.7619], ["O", 0.1773, 0.2918, 0.505], ["Ga", 0.6295, 0.6185, 0.9329], ["Ga", 0.7275, 0.1919, 0.616], ["O", 0.2123, 0.4075, 0.9521], ["Ga", 0.2501, 0.2162, 0.7264], ["Ga", 0.4435, 0.9565, 0.6983], ["Ga", 0.7537, 0.202, 0.7673], ["O", 0.2787, 0.4983, 0.7538], ["O", 0.1791, 0.4976, 0.6624], ["O", 0.0939, 0.3248, 0.8883], ["O", 0.926, 0.7014, 0.7914], ["O", 0.8786, 0.8548, 0.9745], ["O", 0.6117, 0.1955, 0.8865], ["Ti", 0.1152, 0.3744, 0.5488], ["Ga", 0.6296, 0.9455, 0.774], ["O", 0.2546, 0.1231, 0.7754], ["O", 0.75, 0.3123, 0.5823], ["Ga", 0.0425, 0.8025, 0.8133], ["O", 0.9584, 0.9607, 0.7118], ["O", 0.4326, 0.1134, 0.7004], ["Ga", 0.6762, 0.7027, 0.6131], ["O", 0.7095, 0.296, 0.8105], ["O", 0.7608, 0.0436, 0.7697], ["O", 0.2809, 0.267, 0.6735], ["O", 0.4182, 0.9536, 0.4864], ["O", 0.2966, 0.7048, 0.675], ["O", 0.9492, 0.6634, 0.6864], ["O", 0.07, 0.6544, 0.6165], ["O", 0.6615, 0.9062, 0.6], ["O", 0.7623, 0.557, 0.7958], ["O", 0.9117, 0.5829, 0.8686], ["Ga", 0.281, 0.5551, 0.6996], ["Ga", 0.2583, 0.6593, 0.8523], ["O", 0.8226, 0.18, 0.5171], ["O", 0.8679, 0.1417, 0.8587], ["O", 0.3273, 0.8947, 0.728], ["Ga", 0.3026, 0.0581, 0.9024], ["O", 0.5802, 0.9052, 0.7199], ["O", 0.283, 0.7987, 0.6048], ["O", 0.4088, 0.9356, 0.5634], ["O", 0.6303, 0.0736, 0.4645], ["O", 0.359, 0.1255, 0.6092], ["O", 0.3662, 0.381, 0.8918], ["O", 0.1166, 0.8441, 0.6779], ["Ga", 0.4188, 0.2042, 0.6523], ["O", 0.0894, 0.5946, 0.465], ["Ga", 0.9128, 0.5614, 0.8149], ["O", 0.769, 0.2547, 0.6653], ["Ga", 0.4313, 0.8302, 0.9064], ["O", 0.9624, 0.9337, 0.8078], ["O", 0.8104, 0.8257, 0.7353], ["Ga", 0.8216, 0.356, 0.5211], ["Ga", 0.6867, 0.6188, 0.5181], ["O", 0.0004, 0.1524, 0.6625], ["O", 0.4983, 0.4371, 0.5538], ["O", 0.6651, 0.0019, 0.9387], ["O", 0.5687, 0.0858, 0.5485], ["O", 0.4439, 0.9859, 0.8992], ["O", 0.3865, 0.2831, 0.753], ["Ga", 0.4574, 0.506, 0.8777], ["Ga", 0.1358, 0.138, 0.5097], ["O", 0.4964, 0.7619, 0.8605], ["O", 0.6326, 0.6556, 0.9865], ["O", 0.9051, 0.8806, 0.4619], ["Ti", 0.9048, 0.8084, 0.6844], ["Ga", 0.7637, 0.4615, 0.5956], ["O", 0.4841, 0.5803, 0.9229], ["O", 0.5221, 0.4608, 0.7775], ["Ti", 0.5586, 0.0997, 0.9263], ["Ga", 0.3686, 0.4139, 0.7871], ["Ga", 0.1441, 0.5661, 0.7718], ["Ga", 0.2213, 0.4125, 0.8707], ["Ga", 0.1939, 0.148, 0.5911], ["Ga", 0.9408, 0.658, 0.5843], ["O", 0.9492, 0.3009, 0.9638], ["O", 0.4383, 0.9254, 0.6431], ["O", 0.4445, 0.5303, 0.6924], ["Ga", 0.1535, 0.8359, 0.9125], ["O", 0.5896, 0.1214, 0.6295], ["Ga", 0.4886, 0.1651, 0.7518], ["Ga", 0.907, 0.0974, 0.5532], ["Ti", 0.0603, 0.015, 0.6715], ["O", 0.1583, 0.6759, 0.81], ["O", 0.9855, 0.5167, 0.9359], ["O", 0.4201, 0.4185, 0.4684], ["O", 0.8859, 0.2633, 0.7423], ["O", 0.5166, 0.0459, 0.784], ["Ga", 0.1316, 0.648, 0.5161], ["O", 0.124, 0.3075, 0.7285], ["O", 0.6578, 0.5362, 0.6269], ["Ga", 0.6542, 0.4452, 0.8083], ["Ga", 0.3104, 0.9585, 0.6093], ["O", 0.6596, 0.3061, 0.4979], ["Ga", 0.4667, 0.5872, 0.5569], ["O", 0.7599, 0.7757, 0.6612], ["O", 0.6067, 0.5766, 0.4742], ["O", 0.9964, 0.3852, 0.6657], ["O", 0.2124, 0.0948, 0.8613], ["O", 0.6971, 0.7102, 0.8937], ["O", 0.4034, 0.357, 0.9889], ["Ga", 0.2162, 0.9886, 0.754], ["Ga", 0.8542, 0.4783, 0.9077], ["O", 0.2869, 0.776, 0.888], ["Ga", 0.2033, 0.1929, 0.8216], ["O", 0.814, 0.7479, 0.5867], ["Ti", 0.548, 0.0016, 0.5975], ["Ti", 0.626, 0.7045, 0.8481], ["O", 0.9379, 0.8982, 0.6385], ["O", 0.7344, 0.5007, 0.9404], ["Ga", 0.7444, 0.2303, 0.8651], ["Ga", 0.4101, 0.0757, 0.5268], ["O", 0.2134, 0.7789, 0.4995], ["Ga", 0.0369, 0.6356, 0.9014], ["O", 0.0614, 0.7797, 0.8708], ["O", 0.7728, 0.5027, 0.5409], ["O", 0.0764, 0.7343, 0.947], ["O", 0.1674, 0.5573, 0.8813], ["Ga", 0.6431, 0.3161, 0.6906], ["Ga", 0.6671, 0.1475, 0.5094], ["Ga", 0.0096, 0.545, 0.656], ["O", 0.1613, 0.5192, 0.5446], ["O", 0.0813, 0.0579, 0.4705], ["O", 0.8478, 0.3564, 0.8738], ["O", 0.8786, 0.4029, 0.4673], ["O", 0.8915, 0.9392, 0.5481], ["Ga", 0.8967, 0.8199, 0.5131], ["O", 0.2551, 0.0864, 0.5414], ["O", 0.573, 0.1854, 0.9713], ["Ga", 0.1694, 0.7498, 0.6385], ["O", 0.4153, 0.5845, 0.6108], ["Ga", 0.5046, 0.349, 0.5099], ["Ga", 0.8248, 0.9112, 0.5998], ["O", 0.4005, 0.6824, 0.5224], ["O", 0.6285, 0.2192, 0.7339], ["O", 0.2159, 0.9606, 0.9354]]}, "definitions": "The barrier for holes is the channel's valence edge less the insulator's, and that for electrons is the insulator's conduction edge less the channel's. By our own rule, the glass's valence edge passes over one filled level for every 20 anions, which in oxides usually puts it 0.2 to 0.7 eV under the highest, and with nitrogen can put it further. Its conduction edge passes over up to as many empty levels that are spread over fewer than ten atoms.", "run_times": ["r²SCAN and HSE06 on the channel's crystal in our DFT code (8 atoms): 322 s on 16 vCPUs (Intel Xeon).", "melt, quench and vibrations of the glass with PET-MAD, 6 runs (120 atoms): 1,070 to 3,274 s each on 4 vCPUs (AMD EPYC, Intel Xeon).", "r²SCAN relaxation of the glass in our DFT code, 6 runs (120 atoms): 166 to 704 s each on 16 vCPUs (AMD EPYC, Intel Xeon).", "levels of the glass in our DFT code, once with HSE06 and twice with dielectric-dependent PBE0, 6 runs (120 atoms): 421 to 1,448 s each on 16 vCPUs (AMD EPYC, Intel Xeon).", "melt and quench of the insulator on the channel with PET-MAD, 10 runs (263 atoms): 583 to 2,825 s each on 16 vCPUs (AMD EPYC, Intel Xeon).", "r²SCAN relaxation of the stack in our DFT code, 10 runs (263 atoms): 262 to 551 s each on 16 vCPUs (AMD EPYC, Intel Xeon)."]}